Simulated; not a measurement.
{"formula": "KPb2MoF8", "space_group": "P2/m", "property": "Bader charges", "method": {"name": "r²SCAN+U (U = 2.7 eV on Mo), with Bader's analysis of the density", "program": "our DFT code", "known_error": "In our tests on over 100 crystals, our DFT code's and VASP's mean charges of an element differed by 0.01 e in the median, and by about 0.3 e at most, in perchlorates, where our DFT code's match a calculation with all the electrons."}, "notes": ["A Bader charge is not an oxidation state: in a salt it's usually smaller, and in an alloy it also counts how the atoms share the space.", "Our own script averages the atoms' charges, and gives any maximum of the density on a bond between two like atoms of a non-metal or metalloid to those atoms.", "The values leave out spin–orbit coupling.", "The remaining notes are on the crystal's structure and ground state.", "The gap in r²SCAN+U may be too narrow, but a U on Mo or W can also open a gap in a crystal that is really a metal.", "r²SCAN+U can choose the wrong magnetic order, or give one to a crystal that really has none."], "structure": {"cell": {"a": 4.369, "b": 7.922, "c": 5.699, "beta": 96.01}, "sites": [["K", "1a", 0, 0, 0], ["Pb", "2l", 0.5, 0.2511, 0.5], ["Mo", "1b", 0, 0.5, 0], ["F", "2m", 0.4796, 0, 0.7338], ["F", "2n", 0.4161, 0.5, 0.2108], ["F", "4o", 0.0522, 0.3002, 0.7641]], "relaxed_in": "r²SCAN+U (U = 2.7 eV on Mo)", "starting_structure": "a calculated one from the Alexandria database"}, "values": {"mean_charges_e": {"K": 0.89, "Pb": 1.62, "Mo": 2.18, "F": -0.79}, "mean_basin_volumes_Å3": {"K": 18.5, "Pb": 21.6, "Mo": 13.1, "F": 14.8}}, "ground_state": {"method": "r²SCAN+U", "program": "our DFT code", "energy_above_hull_meV_per_atom": 32, "magnetic_order": "antiferromagnetic"}, "run_times": {"this_property": ["Our DFT code, r²SCAN+U single point with Bader charges (24 atoms, 120 k-points, spin-polarised): 1.8 min on 16 vCPUs (Intel Xeon)."]}}